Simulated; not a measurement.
{"material": "Li2RhAl", "space_group": "F-43m (216)", "method": "Plane-wave PAW DFT in our DFT code, on a perfect, fully ordered crystal, which may really be disordered, or stable only at another pressure or temperature. The main method, r²SCAN, relaxed it at 0 K within its space group, and searched its primitive cell for a lower electronic or magnetic state. Its Fermi surface is in r²SCAN, PBEsol, LAK (the meta-GGA of Lebeda, Aschebrock and Kümmel), HSE06 and r²SCAN with spin–orbit coupling, all from that structure and any moments, with no further search. Spin–orbit coupling is left out unless it's named. The interpolated bands were cut into sheets at a row of energies, for a thermal mean at 295 K, and Chambers's formula was summed over the electrons' semiclassical orbits on them, without magnetic breakdown. Except in any section on phonons, the scattering isn't calculated. Every state is assumed to have either the same mean free path λ or the same relaxation time, whose size then cancels from the weak-field Hall coefficient.", "definitions": "The Hall tensor R is that of E = (R B) × J, and is negative for electrons. Its mean is a third of its trace. The Hall density is 1/|eR|, from that mean, and counts the carriers only for a single round pocket. ρλ is the resistivity times an equal path, and its mean is that of the mean conductivity. The Hall mobility is the size of the mean R over the mean resistivity, so in an anisotropic metal it mixes directions. It's left out where the anisotropy is extreme, or puts it above the mobility for every choice of axes. The ballistic conductance is per area of the named plane. x lies along a, y in the plane of a and b, and z at right angles to both.", "tests": "Our tests, as shares of a Hall tensor's largest component (or of 0.5e-10 m³/C, if that is more), for assumed scattering: in the main method, finer meshes and sheets moved about 4,000 metals' tensors at 0 K by a median 0.3%, about one in 100 by over 10%, and the worst by 56%. Our own sum over the triangles stands in for the orbits where the usual sheets failed, where ρλ differs over tenfold between directions, or where the tensors at 0 and 295 K lie very far apart. In PBEsol, VASP with BoltzTraP2 repeated 131 cells of up to 8 atoms within a median 2.5% for equal paths and 5% for equal times, though a tenth were over about 20% off, and the worst 73%. The finer settings moved the mean transverse magnetoresistance at 100 T nm by a median 0.3% of itself and up to 20%, where it's over 0.001%. HSE06's k-mesh is twice as coarse as the others', and neither it nor the phonons' meshes were tested.", "lab_check": "Our Hall coefficients missed their lab check, which was fixed beforehand for equal paths. In 15 nonmagnetic compounds at room temperature, two of them silicides and none an aluminide, the main method's differed from the measured ones by a median 59%, with one sign wrong, and 5 of 14 elements' signs were wrong too. For equal times the compounds' differed by 57%, with no sign wrong. With the phonons' own scattering they differed by 39%, with no sign wrong, in the 14 that gave a value. Most of the measurements are of films or were read off figures, and three doubtful ones were left out. Other studies of three of our worst misses, which we looked for only afterwards, differ from those used by up to tenfold and lie nearer to ours, so these figures may overstate our errors up to twofold.", "series": ["Crystals in F-43m with 1 Al, 1+1 Li and 1 X in the primitive cell: Hall coefficients", "Crystals in F-43m with 1+1 Li, 1 Rh and 1 X in the primitive cell: Hall coefficients"], "doubts": ["Some of these results are doubtful; see the notes after them."], "with_the_phonons'_scattering": {"method": "The linearised Boltzmann equation was solved at 295 K, at each functional's own 0 K lattice and without spin–orbit coupling, with harmonic phonons and their couplings from density-functional perturbation theory. It leaves out thermal expansion, anharmonicity, defects and all other scattering. The mean free path is ρλ over the resistivity, averaged over three axes.", "by_method": {"r²SCAN": {"Hall_coefficient_1e-10_m3_C": 0.411, "resistivity_uohm_cm": 7.36, "mean_free_path_nm": 13.0, "Hall_mobility_cm2_V_s": 5.6, "cell_lengths_A": [5.961, 5.961, 5.961]}, "PBEsol": {"Hall_coefficient_1e-10_m3_C": 0.361, "resistivity_uohm_cm": 7.04, "mean_free_path_nm": 13.5, "Hall_mobility_cm2_V_s": 5.1, "cell_lengths_A": [5.937, 5.937, 5.937]}, "RPBE": {"Hall_coefficient_1e-10_m3_C": 0.476, "resistivity_uohm_cm": 7.62, "mean_free_path_nm": 13.0, "Hall_mobility_cm2_V_s": 6.2, "cell_lengths_A": [6.057, 6.057, 6.057]}}, "the_resistivity's_lab_check": "This method missed its lab check. At room temperature the main method differed from the measured phonon-limited resistivities of 10 compounds by a factor of 1.6 on average (7 too low). Studies of one compound can differ by 70%. It differed from 16 less certain values, most of which include defects' resistance, by a factor of 1.9 on average (15 too low)."}, "Hall_coefficient_at_295_K_for_assumed_scattering_1e-10_m3_C": {"r²SCAN": {"equal_mean_free_paths": -0.237, "equal_relaxation_times": 0.145}, "PBEsol": {"equal_mean_free_paths": -0.244, "equal_relaxation_times": 0.129}, "LAK": {"equal_mean_free_paths": -0.21, "equal_relaxation_times": 0.028}, "HSE06": {"equal_mean_free_paths": -0.194, "equal_relaxation_times": 0.1}, "r²SCAN with spin–orbit coupling": {"equal_mean_free_paths": -0.234, "equal_relaxation_times": 0.128}}, "its_mean_for_equal_paths": {"sign": "All 5 methods with a value have it negative, though they share that assumption.", "range_across_methods_1e-10_m3_C": 0.05, "as_percent_of_their_mean_size": 22.0, "equal_times_give_the_opposite_sign_in": ["r²SCAN", "PBEsol", "HSE06", "r²SCAN with spin–orbit coupling"]}, "by_band_in_r²SCAN_for_equal_paths": {"about": "The bands near the Fermi level, upwards in energy, but for those with next to no part. Two that a screw axis sticks together on a face of the zone count as one.", "bands": [{"percent_of_the_conductivity": 36.7, "part_of_the_mean_Hall_coefficient_1e-10_m3_C": 0.816}, {"percent_of_the_conductivity": 53.7, "part_of_the_mean_Hall_coefficient_1e-10_m3_C": -0.324}, {"percent_of_the_conductivity": 9.6, "part_of_the_mean_Hall_coefficient_1e-10_m3_C": -0.729}]}, "magnetoresistance": {"about": "The rise of the resistivity in a field, in % and to no finer than 0.001, for equal paths. It depends only on the field times the path. A mean is over fields and currents along x, y and z. These values have no lab check.", "transverse_mean": {"r²SCAN": {"100 T nm": 0.66, "1000 T nm": 22.0}, "PBEsol": {"100 T nm": 0.66, "1000 T nm": 22.0}, "LAK": {"100 T nm": 0.69, "1000 T nm": 23.0}, "HSE06": {"100 T nm": 0.71, "1000 T nm": 23.0}, "r²SCAN with spin–orbit coupling": {"100 T nm": 0.62, "1000 T nm": 22.0}}, "longitudinal_mean": {"r²SCAN": {"100 T nm": 0.22, "1000 T nm": 5.2}, "PBEsol": {"100 T nm": 0.22, "1000 T nm": 5.2}, "LAK": {"100 T nm": 0.22, "1000 T nm": 5.2}, "HSE06": {"100 T nm": 0.23, "1000 T nm": 5.3}, "r²SCAN with spin–orbit coupling": {"100 T nm": 0.2, "1000 T nm": 5.0}}}, "Fermi_surface": {"r²SCAN": {"rho_lambda_1e-16_ohm_m2": 9.6, "mean_speed_1e5_m_s": 8.83, "ballistic_conductance_1e15_S_m2": {"(001)": 0.806, "(110)": 0.76, "(111)": 0.767}}, "PBEsol": {"rho_lambda_1e-16_ohm_m2": 9.59, "mean_speed_1e5_m_s": 8.32, "ballistic_conductance_1e15_S_m2": {"(001)": 0.805, "(110)": 0.762, "(111)": 0.767}}, "LAK": {"rho_lambda_1e-16_ohm_m2": 9.48, "mean_speed_1e5_m_s": 8.89, "ballistic_conductance_1e15_S_m2": {"(001)": 0.816, "(110)": 0.771, "(111)": 0.778}}, "HSE06": {"rho_lambda_1e-16_ohm_m2": 9.47, "mean_speed_1e5_m_s": 10.0, "ballistic_conductance_1e15_S_m2": {"(001)": 0.819, "(110)": 0.77, "(111)": 0.779}}, "r²SCAN with spin–orbit coupling": {"rho_lambda_1e-16_ohm_m2": 9.65, "mean_speed_1e5_m_s": 8.73, "ballistic_conductance_1e15_S_m2": {"(001)": 0.801, "(110)": 0.757, "(111)": 0.764}}}, "at_0_K": {"Hall_coefficient_1e-10_m3_C": {"r²SCAN": {"equal_mean_free_paths": -0.237, "equal_relaxation_times": 0.149}}, "largest_change_of_a_component_with_finer_meshes_and_sheets_in_r²SCAN": {"equal_mean_free_paths": {"1e-10_m3_C": 0.001, "percent_of_the_largest_component": 0.3}, "equal_relaxation_times": {"1e-10_m3_C": 0.001, "percent_of_the_largest_component": 0.4}}}, "copper_calculated_likewise": {"Hall_coefficient_at_295_K_1e-10_m3_C": {"with_the_phonons'_scattering": {"r²SCAN": -0.399, "PBEsol": -0.389, "RPBE": -0.477}, "equal_mean_free_paths": {"r²SCAN": -0.357, "PBEsol": -0.358, "LAK": -0.35, "HSE06": -0.375}, "equal_relaxation_times": {"r²SCAN": -0.452, "PBEsol": -0.453, "LAK": -0.444, "HSE06": -0.472}}, "transverse_magnetoresistance_at_100_T_nm_percent": {"r²SCAN": 0.027, "PBEsol": 0.027, "LAK": 0.027, "HSE06": 0.028}}, "structure_in_r²SCAN": {"conventional_cell": {"lengths_A": [5.9607, 5.9607, 5.9607], "angles_deg": [90.0, 90.0, 90.0]}, "primitive_vectors_A": [[0.0, 2.9803, 2.9803], [2.9803, 0.0, 2.9803], [2.9803, 2.9803, 0.0]], "fractional_sites": [["Li", 0.0, 0.0, 0.0], ["Li", 0.25, 0.25, 0.25], ["Rh", 0.5, 0.5, 0.5], ["Al", 0.75, 0.75, 0.75]]}, "notes_on_the_results": {"doubts": ["In HSE06 the program warned of a possible lower state, with a gap or unpaired spins, though true metals can get that warning too. None was searched for.", "The mean Hall coefficient's sign depends on the scattering: r²SCAN's for equal paths is the opposite of that for equal times and the phonons' own scattering in r²SCAN, PBEsol and RPBE, and so may be wrong.", "In r²SCAN its bands' parts of the mean Hall coefficient for equal paths nearly cancel, so unequal scattering could change even its sign."]}, "run_times": ["r²SCAN relaxation of the crystal, with a search for lower electronic states, in our DFT code (4 atoms): 18 s on 32 vCPUs (AMD EPYC).", "r²SCAN Fermi sheets at 295 K, with their orbits in a magnetic field, in our DFT code (4 atoms): 374 s on 16 vCPUs (AMD EPYC 9755).", "r²SCAN Fermi sheets at 0 K, with their orbits in a magnetic field, in our DFT code, 2 runs (4 atoms): 15 to 29 s each on 16 vCPUs (AMD EPYC 9755, Intel Xeon).", "PBEsol Fermi sheets at 295 K, with their orbits in a magnetic field, in our DFT code (4 atoms): 162 s on 16 vCPUs (AMD EPYC 9755).", "LAK Fermi sheets at 295 K, with their orbits in a magnetic field, in our DFT code (4 atoms): 100 s on 16 vCPUs (Intel Xeon).", "HSE06 Fermi sheets at 295 K, with their orbits in a magnetic field, in our DFT code (4 atoms): 179 s on 16 vCPUs (Intel Xeon).", "r²SCAN with spin–orbit coupling Fermi sheets at 295 K, with their orbits in a magnetic field, in our DFT code (4 atoms): 193 s on 16 vCPUs (AMD EPYC 9755).", "r²SCAN phonons and their Hall coefficient, in our DFT code (4 atoms): 400 s on 32 vCPUs (AMD EPYC).", "PBEsol relaxation of the crystal, with a search for lower electronic states, in our DFT code (4 atoms): 30 s on 32 vCPUs (Intel Xeon).", "PBEsol phonons and their Hall coefficient, in our DFT code (4 atoms): 310 s on 32 vCPUs (AMD EPYC).", "RPBE relaxation of the crystal, with a search for lower electronic states, in our DFT code (4 atoms): 14 s on 32 vCPUs (AMD EPYC).", "RPBE phonons and their Hall coefficient, in our DFT code (4 atoms): 285 s on 32 vCPUs (AMD EPYC)."]}